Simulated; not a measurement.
{"formula": "Co3FeN4", "space_group": "I-42m", "property": "optical response and colour of a metal", "method": {"name": "r²SCAN", "program": "dft", "known_error": "In our tests on 21 metals, its reflectance near 633 nm missed the measured one by 4 percentage points in the median, but by 19 to 28 in copper, TiN and AuAl₂, and in an earlier test by 38 in VN."}, "notes": ["The spectrum is that of independent particles, without local fields or spin–orbit coupling. The free electrons' damping isn't calculated, but taken as 0.1 eV. The transitions between bands are smeared by 0.1 eV, and their lifetimes, which would smooth peaks and dips, are left out.", "A reflectance is a flat surface's at normal incidence, and the colour is that of its mirror reflection in daylight. They and ε are means over polarisations. The film is free-standing and has that mean ε, and the sunlight is AM1.5G. The sphere is far smaller than the wavelength, and a value for a range is a mean over photon energy.", "These are the figures of the magnetic order that is given, and can change much with that order. The plasma energy and colour can be far off if the moments are false.", "The lowest plasmon is taken as the first energy at which ε₁ rises through zero with an ε₂ under 2, or under 5 if that zero is sharp. The strongest peak of energy loss can lie far higher. Over 8 eV ε₁ often grazes zero, so the plasmon can be many eV wide, and another zero could have counted. Its energy hasn't been tested against measurement.", "The remaining notes are on the crystal's structure and ground state.", "r²SCAN can give a metal moments that are too large, or that the real one lacks, and can choose the wrong order.", "r²SCAN puts the magnetic metals Cr, Fe and Co too low in energy beside many of their compounds, so this crystal's energy above the hull may be too high."], "caution": "The crystal's structure or ground state is in some doubt; see the notes after the results.", "structure": {"cell": {"a": 4.225, "c": 8.534}, "sites": [["Co", "2a", 0, 0, 0], ["Co", "4d", 0, 0.5, 0.25], ["Fe", "2b", 0, 0, 0.5], ["N", "8i", 0.2443, 0.2443, 0.3787]], "relaxed_in": "r²SCAN", "starting_structure": "a calculated one from the Alexandria database"}, "values": {"unscreened_plasma_energy_of_free_electrons_eV": 3.92, "least_unscreened_plasma_energy_over_polarisations_eV": 3.53, "polarisation_of_plasmon_and_onset": "across c", "lowest_plasmon_eV": 10.1, "interband_onset_eV": null, "reflectance_percent": {"450 nm": 62, "550 nm": 66, "633 nm": 67, "650 nm": 67}, "permittivity_at_633_nm": {"ε1": -12, "ε2": 26}, "interband_ε2": {"0.5 eV": 130, "0.75 eV": 68, "1 eV": 53, "1.25 eV": 51, "1.5 eV": 36, "2 eV": 25, "3 eV": 14, "5 eV": 3.8}, "plasmonic_quality_−ε1/ε2_at_633_nm": 0.45, "colour_CIELAB": {"L*": 85, "a*": 0, "b*": 3, "C*": 3}, "sunlight_absorbed_by_an_opaque_piece_percent": 31, "daylight_through_a_10_nm_film_percent": 19, "width_of_hyperbolic_range_eV": 0.0, "absorption_of_a_small_sphere_in_water_um2_per_um3": {"400 to 700 nm": 14, "700 to 1350 nm": 3.3}, "mean_interband_ε2_from_800_to_2500_nm": 61}, "ground_state": {"method": "r²SCAN", "program": "dft", "energy_above_hull_meV_per_atom": 129, "magnetic_order": "ferrimagnetic", "kind_of_order_is_decided_in_this_method": false}, "notes_on_the_results": {"notes": ["The free electrons' plasma energy is 3.92 eV (4.1 across c and 3.5 along c). The plasmon is given for light polarised across c, where the crystal conducts best. With the transitions between bands, the lowest plasmon lies at 10.10 eV, where that polarisation's ε₁ rises through zero and ε₂, with the free electrons' part, is 0.94.", "Up to 8 eV, the mean ε₂ of the transitions between bands has local peaks of 143 at 0.4 eV and 4.8 at 5.6 eV. For light polarised across c, the ε₂ of the transitions between bands is already over 1 at 0.3 eV, the lowest energy that is looked at, so no onset is given. A clear window, in which it stays under 1 just above the plasmon, is looked for only where the plasmon lies under 5 eV.", "Between 0.5 and 5 eV, a small sphere of it in water absorbs with its most prominent peak at 4.68 eV, where its cross-section for each volume is 132 μm² per μm³ and ε is −3.0 + 3.4i for the polarisation that absorbs most. The sphere's plasmon needs ε₁ near −3.5 and a small ε₂.", "From 0.88 eV to 1.28 eV, ε₁ is negative for one polarisation and positive for another, and that is the widest of several such stretches. But to count as hyperbolic it has to be larger in size than ε₂ in both, and no such range is 0.05 eV wide. Within that stretch it comes nearest at 1.12 eV, where ε is −16 + 55i across c and 11 + 51i along c.", "The remaining notes are on the crystal's structure and ground state.", "The magnetic order is undecided, since the lowest states are too close to rank with confidence."]}, "run_times": {"this_property": ["r²SCAN single point with independent-particle optics (8 atoms, 1,152 k-points, 288-point k-mesh for the optics, 94 bands, k·p interpolation between the k-points, spin-polarised): 59 s on 4 vCPUs (AMD EPYC)."]}}